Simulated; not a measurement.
{"subject": "Diffusion of In in place of Ti, with one Ti vacancy, along the (113) twin boundary of TiSi2 (C54)", "series": ["Vacancies, alone or with a guest, diffusing along the (113) twin boundary of TiSi2 (C54), in which the moving element changes", "Diffusion of In in place of Ti, with one Ti vacancy, along grain boundaries of TiSi2 (C54), in which the boundary changes"], "method": "Plane-wave PAW r²SCAN, at a cutoff of 360 eV, with no spin–orbit coupling, zero-point energy, tunnelling or entropy. The periodic cell has 144 sites and one defect, 8.3 Å from its images. Its size is fixed, as are the atoms at its second boundary, 14.3 Å away. The perfect crystal's cell has 96 sites, and meshes that are about as dense. The perfect crystal's lowest form was also relaxed in r²SCAN in a cell of 384 sites. That changes its lowest energy by -0.13 eV in r²SCAN, and the segregation energies count from there. PBEsol and RPBE take r²SCAN's change. The perfect crystal's barriers are still the smaller cell's. A learned potential proposed the defect's forms and the hops between them, some of several atoms at once, within about 4.5 Å of the boundary. An optimiser of ours then relaxed on r²SCAN's forces the forms that might be lowest, and the forms and saddles of the lowest routes, aiming at 0.03 eV/Å, on 5 k-points and with a Gaussian smearing of 0.25 eV. Those runs had no spin. It passed by those of the host's hops that the potential, corrected by the case's DFT results, put about 0.3 eV or more under their route's top. For some lesser hop it found only a path that stays under the route's top, and no saddle. Hops in which atoms pass from site to site in a ring round the cell, or that take an antisite about half its width from the rest of the defect, were left out. Each relaxed hop was traced from end to end, in steps that move no atom by more than about 1 Å, so a short one may have no points but its ends and its top. No frequencies were calculated. Each energy is a single point on 28 k-points, with a search for lower electronic states, extrapolated from a smearing of 0.15 eV. There the program solves a few k-points and interpolates to the rest, and the search's trials take a coarser mesh. The other methods are such single points on r²SCAN's deciding structures, on 28 k-points, scaled to their own volume of TiSi2: PBEsol (330 eV, lengths × 0.996) and RPBE (330 eV, lengths × 1.0114). Lengths, charges and moments are r²SCAN's. A route is a chain of hops that carries In on without end, at least partly along the named direction, and its migration barrier is its highest point over that defect's lowest form. A guest and its vacancy or extra atom travel together, within about half the cell's width, so routes on which they part are left out. Of the host's atoms only Ti was sent from site to site, so forms and routes with antisites weren't sought, though any that turned up count. They could raise or lower the barrier. Each migration barrier counts from the lowest state in its own cell, so where the boundary binds the mover it can have a higher one than the crystal and still carry more.", "known_errors": "In random cases without a gap, a second search, twice as hard and on another potential, changed the easiest direction's value by 0.03 eV on average (2% of the mean value), and by over 0.1 eV in 4 of 32, and the other direction's by 0.02 eV on average (1% of the mean value), and by over 0.1 eV in 3 of 32. In tests, mostly of metals' grain boundaries, a new search in a cell of about twice the area changed the easiest direction's value by 0.15 eV on average (8% of the mean value), and by over 0.1 eV in 7 of 12, and the other direction's by 0.13 eV on average (6% of the mean value), and by over 0.1 eV in 3 of 11. One ordered boundary or interface at 0 K isn't a real one, which is more disordered and has many routes. ", "lab_check": "Too few measurements could be compared to pass or fail our migration barriers in conducting compounds. The mean error of r²SCAN was 1.56 eV for 3 loosely measured activation energies of guests in films of TiN (205% of their size, with all of ours too high). Such measurements disagree widely, and a film may have open gaps between its grains.", "clean_boundary": {"method": "r²SCAN", "crystal": "C54", "disorientation_deg": 68.98, "energy_J_m2": 1.369, "excess_volume_A": 0.21, "roomiest_hole_radius_A": 2.13, "roomiest_hole_radius_in_the_bulk_A": 1.74, "repeat_in_coincidence_cells": 1, "found_by": "A search of 7,218 trials on interatomic potentials, ranked by the learned PET-MAD, varied the grains' slide, the boundary's number of atoms and its repeat, at the crystal's composition. r²SCAN relaxed the lowest candidates, and this is the lowest of those that ended soundly, or the simplest that ties with it. Another form lies within 3% of its energy."}, "doubts": ["At the boundary a lone Ti vacancy's lowest route passes through antisites in r²SCAN. Those weren't sought systematically beside the guest, so the guest's barrier may be too high, and its values don't compare with that vacancy's.", "Some of these results are doubtful; see the notes after them."], "in_the_perfect_crystal": [{"defect": "In in place of Ti, with one Ti vacancy", "searched": {"PET-MAD": {"starts": 30, "forms": 16, "paths": 159}, "r²SCAN": {"forms": 12, "paths": 3, "further_tops_looked_at": 8}}, "forms": [{"form": "A", "In": {"neighbours_A": {"Si": [2.71, 2.73, 2.74, 2.74, 2.93, 2.94, 2.97, 2.97, 2.97, 3.0], "Ti": [3.16, 3.18, 3.2]}, "next_atom_beyond_those_A": 4.17, "Voronoi_volume_A3": 17.2, "from_the_nearest_Ti_site_A": 0.03, "Bader_charge_e": 0.34}, "emptiest_Ti_site_before_it_was_emptied": {"neighbours_A": {"Si": [2.55, 2.55, 2.55, 2.55, 2.74, 2.74, 2.74, 2.74, 2.78, 2.78], "Ti": [3.19, 3.19, 3.19, 3.19]}, "next_atom_beyond_those_A": 4.18, "Voronoi_volume_A3": 14.0}, "nearest_atom_to_that_site_now_A": 2.41, "In_to_that_A": 3.17, "over_the_lowest_form_eV": {"r²SCAN": 0.0}}, {"form": "B", "In": {"neighbours_A": {"Si": [2.69, 2.72, 2.75, 2.79, 2.91, 2.95, 2.98, 2.98, 3.0, 3.02], "Ti": [3.14, 3.16, 3.17, 3.29]}, "next_atom_beyond_those_A": 4.16, "Voronoi_volume_A3": 17.0, "from_the_nearest_Ti_site_A": 0.09, "Bader_charge_e": 0.34}, "emptiest_Ti_site_before_it_was_emptied": {"neighbours_A": {"Si": [2.55, 2.55, 2.55, 2.55, 2.74, 2.74, 2.74, 2.74, 2.78, 2.78], "Ti": [3.19, 3.19, 3.19, 3.19]}, "next_atom_beyond_those_A": 4.18, "Voronoi_volume_A3": 14.0}, "nearest_atom_to_that_site_now_A": 2.27, "In_to_that_A": 4.57, "over_the_lowest_form_eV": {"r²SCAN": 0.0}}, {"form": "C", "In": {"neighbours_A": {"Si": [2.7, 2.76, 2.78, 2.89, 2.91, 2.91, 2.91, 2.96, 3.03, 3.05], "Ti": [3.11, 3.13, 3.19, 3.3]}, "next_atom_beyond_those_A": 4.04, "Voronoi_volume_A3": 17.1, "from_the_nearest_Ti_site_A": 0.13, "Bader_charge_e": 0.34}, "emptiest_Ti_site_before_it_was_emptied": {"neighbours_A": {"Si": [2.55, 2.55, 2.55, 2.55, 2.74, 2.74, 2.74, 2.74, 2.78, 2.78], "Ti": [3.19, 3.19, 3.19, 3.19]}, "next_atom_beyond_those_A": 4.18, "Voronoi_volume_A3": 14.0}, "nearest_atom_to_that_site_now_A": 2.03, "In_to_that_A": 4.77, "over_the_lowest_form_eV": {"r²SCAN": 0.03}}, {"form": "D", "In": {"neighbours_A": {"Si": [2.73, 2.73, 2.76, 2.76, 3.08, 3.09, 3.15, 3.16, 3.34, 3.35], "Ti": [2.85, 2.86, 2.86]}, "next_atom_beyond_those_A": 4.23, "Voronoi_volume_A3": 18.6, "from_the_nearest_Ti_site_A": 2.53, "Bader_charge_e": 0.23}, "antisites": ["In on Si, 2.5 Å from the empty site"], "atoms_between_sites": ["Si", "Si"], "element_of_the_empty_site": "Ti", "emptiest_Ti_site_before_it_was_emptied": {"neighbours_A": {"Si": [2.55, 2.55, 2.55, 2.55, 2.74, 2.74, 2.74, 2.74, 2.78, 2.78], "Ti": [3.19, 3.19, 3.19, 3.19]}, "next_atom_beyond_those_A": 4.18, "Voronoi_volume_A3": 14.0}, "nearest_atom_to_that_site_now_A": 2.2, "In_to_that_A": 2.53, "host_atoms_well_off_their_sites": 2, "over_the_lowest_form_eV": {"r²SCAN": 2.35}}], "main_hops": [{"hop": 1, "between_forms": ["D", "C"], "atoms_that_move_A": [["Si", 3.23], ["In", 2.4], ["Si", 1.24], ["Si", 0.81]], "In_at_the_top": {"neighbours_A": {"Si": [2.56, 2.6, 2.66, 2.75, 2.89, 2.89], "Ti": [2.7, 2.89]}, "next_atom_beyond_those_A": 3.25, "Voronoi_volume_A3": 18.2}, "top_over_its_two_ends_eV": {"r²SCAN": [0.71, 3.03]}, "top_over_the_lowest_form_eV": {"r²SCAN": 3.06}}, {"hop": 2, "between_forms": ["C", "A"], "atoms_that_move_A": [["Ti", 4.64]], "Ti_at_the_top": {"neighbours_A": {"Si": [2.37, 2.51, 2.57, 2.66, 2.83, 2.97], "In": [2.75]}, "next_atom_beyond_those_A": 3.17, "Voronoi_volume_A3": 17.0, "Bader_charge_e": 1.22}, "top_over_its_two_ends_eV": {"r²SCAN": [3.91, 3.95]}, "top_over_the_lowest_form_eV": {"r²SCAN": 3.95}}], "lowest_route_in_any_direction": {"hops_in_a_repeat": 10, "repeat_A": 8.34, "highest_hop": 2, "migration_barrier_eV": {"r²SCAN": 3.95, "PBEsol": 4.33, "RPBE": 3.84}}}], "at_the_boundary": [{"defect": "In in place of Ti, with one Ti vacancy", "searched": {"PET-MAD": {"starts": 126, "forms": 280, "paths": 1047}, "r²SCAN": {"forms": 77, "paths": 33, "further_tops_looked_at": 31}}, "forms": [{"form": "A", "In": {"height_A": 0.63, "neighbours_A": {"Si": [2.7, 2.74, 2.78, 2.87, 2.92, 3.16, 3.2, 3.35], "Ti": [2.91, 2.96, 3.1]}, "next_atom_beyond_those_A": 3.48, "Voronoi_volume_A3": 19.1, "from_the_nearest_Ti_site_A": 0.99, "Bader_charge_e": 0.32}, "emptiest_Ti_site_before_it_was_emptied": {"height_A": 1.2, "neighbours_A": {"Si": [2.51, 2.51, 2.54, 2.63, 2.64, 2.65, 2.68, 2.86]}, "next_atom_beyond_those_A": 3.15, "Voronoi_volume_A3": 15.1}, "nearest_atom_to_that_site_now_A": 2.21, "In_to_that_A": 4.02, "host_atoms_well_off_their_sites": 1, "over_the_lowest_form_eV": {"r²SCAN": 0.0}}, {"form": "B", "In": {"height_A": 0.17, "neighbours_A": {"Si": [2.77, 2.87, 2.87, 2.88, 2.93, 3.03, 3.29, 3.32, 3.43], "Ti": [2.94, 3.02]}, "next_atom_beyond_those_A": 3.6, "Voronoi_volume_A3": 20.8, "from_the_nearest_Ti_site_A": 1.52, "Bader_charge_e": 0.39}, "emptiest_Ti_site_before_it_was_emptied": {"height_A": 1.2, "neighbours_A": {"Si": [2.51, 2.51, 2.54, 2.63, 2.64, 2.65, 2.68, 2.86]}, "next_atom_beyond_those_A": 3.15, "Voronoi_volume_A3": 15.1}, "nearest_atom_to_that_site_now_A": 1.76, "In_to_that_A": 1.76, "host_atoms_well_off_their_sites": 2, "over_the_lowest_form_eV": {"r²SCAN": 0.46}}, {"form": "C", "In": {"height_A": 0.18, "neighbours_A": {"Si": [2.61, 2.63, 2.7, 2.89, 3.18, 3.24], "Ti": [3.0, 3.09]}, "next_atom_beyond_those_A": 3.37, "Voronoi_volume_A3": 20.6, "from_the_nearest_Ti_site_A": 1.62, "Bader_charge_e": 0.34}, "emptiest_Ti_site_before_it_was_emptied": {"height_A": 1.33, "neighbours_A": {"Si": [2.52, 2.55, 2.55, 2.57, 2.62, 2.8, 2.82, 2.86], "Ti": [3.13]}, "next_atom_beyond_those_A": 3.24, "Voronoi_volume_A3": 15.9}, "nearest_atom_to_that_site_now_A": 1.87, "In_to_that_A": 1.87, "host_atoms_well_off_their_sites": 3, "over_the_lowest_form_eV": {"r²SCAN": 0.77}}, {"form": "D", "In": {"height_A": 0.97, "neighbours_A": {"Si": [2.66, 2.82, 2.84, 2.88, 2.94, 3.08, 3.15, 3.2, 3.28, 3.4], "Ti": [2.95, 3.01, 3.08, 3.26]}, "next_atom_beyond_those_A": 3.62, "Voronoi_volume_A3": 18.5, "from_the_nearest_Ti_site_A": 0.39, "Bader_charge_e": 0.27}, "emptiest_Ti_site_before_it_was_emptied": {"height_A": 1.2, "neighbours_A": {"Si": [2.51, 2.51, 2.54, 2.63, 2.64, 2.65, 2.68, 2.86]}, "next_atom_beyond_those_A": 3.15, "Voronoi_volume_A3": 15.1}, "nearest_atom_to_that_site_now_A": 1.59, "In_to_that_A": 4.43, "host_atoms_well_off_their_sites": 1, "over_the_lowest_form_eV": {"r²SCAN": 0.81}}, {"form": "E", "In": {"height_A": 0.6, "neighbours_A": {"Si": [2.68, 2.73, 2.8, 2.87, 2.93, 3.03, 3.12, 3.23, 3.37], "Ti": [2.88, 3.01, 3.14]}, "next_atom_beyond_those_A": 3.53, "Voronoi_volume_A3": 18.7, "from_the_nearest_Ti_site_A": 0.97, "Bader_charge_e": 0.3}, "emptiest_Ti_site_before_it_was_emptied": {"height_A": 0.5, "neighbours_A": {"Si": [2.56, 2.58, 2.63, 2.65, 2.66, 2.7, 2.73, 2.8, 2.91, 2.96]}, "next_atom_beyond_those_A": 3.24, "Voronoi_volume_A3": 15.3}, "nearest_atom_to_that_site_now_A": 2.47, "In_to_that_A": 3.71, "host_atoms_well_off_their_sites": 1, "over_the_lowest_form_eV": {"r²SCAN": 0.89}}, {"form": "F", "In": {"height_A": 1.09, "neighbours_A": {"Si": [2.71, 2.76, 2.78, 2.89, 2.89, 2.94, 3.12, 3.23], "Ti": [2.92, 3.16, 3.38]}, "next_atom_beyond_those_A": 3.44, "Voronoi_volume_A3": 19.5, "from_the_nearest_Ti_site_A": 0.41, "Bader_charge_e": 0.33}, "emptiest_Ti_site_before_it_was_emptied": {"height_A": 0.5, "neighbours_A": {"Si": [2.56, 2.58, 2.63, 2.65, 2.66, 2.7, 2.73, 2.8, 2.91, 2.96]}, "next_atom_beyond_those_A": 3.24, "Voronoi_volume_A3": 15.3}, "nearest_atom_to_that_site_now_A": 2.27, "In_to_that_A": 2.87, "over_the_lowest_form_eV": {"r²SCAN": 1.62}}, {"form": "G", "In": {"height_A": 0.6, "neighbours_A": {"Si": [2.57, 2.57, 2.68, 2.7, 2.73], "Ti": [2.76, 2.89, 2.99]}, "next_atom_beyond_those_A": 3.36, "Voronoi_volume_A3": 17.6, "from_the_nearest_Ti_site_A": 2.7, "Bader_charge_e": 0.08}, "emptiest_Ti_site_before_it_was_emptied": {"height_A": 1.33, "neighbours_A": {"Si": [2.52, 2.55, 2.55, 2.57, 2.62, 2.8, 2.82, 2.86], "Ti": [3.13]}, "next_atom_beyond_those_A": 3.24, "Voronoi_volume_A3": 15.9}, "nearest_atom_to_that_site_now_A": 2.35, "In_to_that_A": 4.06, "host_atoms_well_off_their_sites": 3, "over_the_lowest_form_eV": {"r²SCAN": 1.82}}, {"form": "H", "In": {"height_A": 0.2, "neighbours_A": {"Si": [2.7, 2.81, 2.82, 2.92, 2.99, 3.13, 3.24, 3.32, 3.35], "Ti": [2.95, 3.0, 3.05]}, "next_atom_beyond_those_A": 3.5, "Voronoi_volume_A3": 19.6, "from_the_nearest_Ti_site_A": 1.36, "Bader_charge_e": 0.21}, "emptiest_Ti_site_before_it_was_emptied": {"height_A": 0.5, "neighbours_A": {"Si": [2.56, 2.58, 2.63, 2.65, 2.66, 2.7, 2.73, 2.8, 2.91, 2.96]}, "next_atom_beyond_those_A": 3.24, "Voronoi_volume_A3": 15.3}, "nearest_atom_to_that_site_now_A": 2.11, "In_to_that_A": 3.79, "host_atoms_well_off_their_sites": 8, "over_the_lowest_form_eV": {"r²SCAN": 3.03}}, {"form": "I", "In": {"height_A": 0.87, "neighbours_A": {"Si": [2.74, 2.78, 2.88, 2.93, 2.94, 2.98, 3.01, 3.11, 3.31, 3.32], "Ti": [2.96, 2.99, 3.13]}, "next_atom_beyond_those_A": 3.71, "Voronoi_volume_A3": 18.9, "from_the_nearest_Ti_site_A": 0.5, "Bader_charge_e": 0.36}, "emptiest_Ti_site_before_it_was_emptied": {"height_A": 0.5, "neighbours_A": {"Si": [2.56, 2.58, 2.63, 2.65, 2.66, 2.7, 2.73, 2.8, 2.91, 2.96]}, "next_atom_beyond_those_A": 3.24, "Voronoi_volume_A3": 15.3}, "nearest_atom_to_that_site_now_A": 2.31, "In_to_that_A": 3.18, "host_atoms_well_off_their_sites": 3, "over_the_lowest_form_eV": {"r²SCAN": 3.13}}], "main_hops": [{"hop": 1, "between_forms": ["E", "B"], "atoms_that_move_A": [["Ti", 3.3], ["In", 1.24], ["Si", 1.21], ["Si", 1.14]], "In_at_the_top": {"height_A": 0.56, "neighbours_A": {"Si": [2.66, 2.71, 2.72, 2.77, 2.81, 2.98, 3.21, 3.3], "Ti": [2.74, 3.03, 3.1]}, "next_atom_beyond_those_A": 3.51, "Voronoi_volume_A3": 17.9, "Bader_charge_e": 0.3}, "top_over_its_two_ends_eV": {"r²SCAN": [2.2, 2.63]}, "top_over_the_lowest_form_eV": {"r²SCAN": 3.09}}, {"hop": 2, "between_forms": ["C", "H"], "atoms_that_move_A": [["Ti", 2.05], ["Si", 1.83], ["Si", 1.28], ["Si", 1.25], ["Si", 1.0]], "Ti_at_the_top": {"height_A": 0.03, "neighbours_A": {"Si": [2.49, 2.55, 2.61, 2.62, 2.72, 2.8, 2.85], "In": [3.09]}, "next_atom_beyond_those_A": 3.39, "Voronoi_volume_A3": 17.8, "Bader_charge_e": 1.27}, "top_over_its_two_ends_eV": {"r²SCAN": [2.42, 0.16]}, "top_over_the_lowest_form_eV": {"r²SCAN": 3.19}}, {"hop": 3, "between_forms": ["D", "G"], "atoms_that_move_A": [["In", 4.02], ["Si", 1.71], ["Si", 1.0], ["Si", 0.96]], "In_at_the_top": {"height_A": 0.43, "neighbours_A": {"Si": [2.43, 2.66, 2.73, 2.76, 2.99, 3.19, 3.29], "Ti": [2.74, 2.95, 3.0]}, "next_atom_beyond_those_A": 3.65, "Voronoi_volume_A3": 19.2}, "top": "A saddle that converged only to 0.24 eV/Å.", "top_over_its_two_ends_eV": {"r²SCAN": [2.46, 1.45]}, "top_over_the_lowest_form_eV": {"r²SCAN": 3.27}}, {"hop": 4, "between_forms": ["I", "F"], "atoms_that_move_A": [["Ti", 2.21], ["Si", 1.49], ["Si", 1.06]], "Ti_at_the_top": {"height_A": 0.87, "neighbours_A": {"Si": [2.41, 2.44, 2.46, 2.62, 2.66, 2.7, 2.84], "Ti": [2.94]}, "next_atom_beyond_those_A": 3.13, "Voronoi_volume_A3": 16.4, "Bader_charge_e": 1.22}, "top": "A saddle that converged only to 0.24 eV/Å.", "top_over_its_two_ends_eV": {"r²SCAN": [0.72, 2.24]}, "top_over_the_lowest_form_eV": {"r²SCAN": 3.85}}], "lowest_route_along_[1-10]": {"hops_in_a_repeat": 21, "repeat_A": {"[1-10]": 4.76, "normal to [1-10]": 0.0}, "highest_hop": 2, "migration_barrier_eV": {"r²SCAN": 3.19, "PBEsol": 3.51, "RPBE": 3.1}}, "lowest_route_along_the_normal_to_[1-10]": {"hops_in_a_repeat": 13, "repeat_A": {"[1-10]": 1.16, "normal to [1-10]": 7.52}, "highest_hop": 4, "migration_barrier_eV": {"r²SCAN": 3.85, "PBEsol": 4.0, "RPBE": 3.62}}}], "result": {"in the perfect crystal": {"migration_barrier_eV": {"r²SCAN": 3.95, "PBEsol": 4.33, "RPBE": 3.84}}, "along [1-10]": {"migration_barrier_eV": {"r²SCAN": 3.19, "PBEsol": 3.51, "RPBE": 3.1}}, "along the normal to [1-10]": {"migration_barrier_eV": {"r²SCAN": 3.85, "PBEsol": 4.0, "RPBE": 3.62}}, "segregation_energy_eV_negative_if_bound": {"r²SCAN": -3.51, "PBEsol": -3.3, "RPBE": -3.16}, "easiest_top_over_the_lowest_state_in_the_perfect_crystal_eV": {"r²SCAN": -0.32, "PBEsol": 0.21, "RPBE": -0.06}, "easiest_direction_less_the_perfect_crystal_eV": {"r²SCAN": -0.75, "PBEsol": -0.82, "RPBE": -0.74}, "agreement": "The methods agree on the sign. In r²SCAN, PBEsol and RPBE the migration barrier is lower along the boundary. They span 0.08 eV, or 10% of the largest.", "with_the_segregation_energy_counted": {"about": "That difference plus the segregation energy is the change in the activation energy of the flux that this defect carries, while it's dilute and in equilibrium with the perfect crystal. A strongly bound one soon fills its sites, and then gains less. Another defect may carry more.", "easiest_direction_less_the_perfect_crystal_eV": {"r²SCAN": -4.26, "PBEsol": -4.12, "RPBE": -3.9}, "agreement": "The methods agree on the sign. In r²SCAN, PBEsol and RPBE that flux has a lower activation energy along the boundary. They span 0.36 eV, or 8% of the largest."}, "log10_rates": {"about": "The common logarithm of (kT/h) exp(−E/kT), per second, with that migration barrier as E. The prefactor is assumed, and entropies and correlation are left out, so it may be off by a few powers of ten. It's for a defect that is already there.", "at_100_C": {"easiest direction": {"r²SCAN": -30.2, "PBEsol": -34.5, "RPBE": -29.0, "spread": 5.5}, "perfect crystal": {"r²SCAN": -40.5, "PBEsol": -45.6, "RPBE": -39.0, "spread": 6.6}}, "at_400_C": {"easiest direction": {"r²SCAN": -10.7, "PBEsol": -13.1, "RPBE": -10.1, "spread": 3.0}, "perfect crystal": {"r²SCAN": -16.4, "PBEsol": -19.3, "RPBE": -15.6, "spread": 3.7}}}}, "structures": {"of": "In in place of Ti, with one Ti vacancy, at the boundary, relaxed in r²SCAN", "cell_A": [[9.5151, 0.0, 0.0], [3.6002, 7.5218, 0.0], [0.0, 0.0, 28.5201]], "boundary_at_z_A": 14.26, "symbols": "Si Si Si Si Si Si Si Si Si Si Si Si Ti Ti Ti Ti Ti Ti Ti Ti Si Si Si Si Si Si Si Si Si Si Si Si Si Si Si Si Si Si Si Si Si Si Si Si Si Si Si Si Si Si Si Si Si Si Si Si Si Si Si Si Si Si Si Si Si Si Si Si Si Si Si Si Si Si Si Si Si Si Si Si Si Si Si Si Si Si Si Si Si Si Si Si Si Si Si Si Si Si Si Si Si Si Si Si Ti Ti Ti Ti Ti Ti Ti Ti Ti Ti Ti Ti Ti Ti Ti Ti Ti Ti Ti Ti Ti Ti Ti Ti Ti Ti Ti Ti Ti Ti Ti Ti Ti Ti Ti Ti Ti Ti In", "lowest_form_A": [[0.09, 6.03, 0.62], [2.33, 2.71, 0.8], [2.41, 7.12, 0.99], [1.09, 3.11, 26.73], [-0.12, 5.99, 26.88], [1.19, 0.91, 28.02], [4.85, 6.03, 0.62], [7.09, 2.71, 0.8], [7.17, 7.12, 0.99], [5.85, 3.11, 26.73], [4.64, 5.99, 26.88], [5.94, 0.91, 28.02], [-0.02, 3.61, 1.32], [1.09, 0.76, 1.96], [3.6, 1.86, 27.32], [2.4, 4.92, 28.02], [4.74, 3.61, 1.32], [5.85, 0.76, 1.96], [8.36, 1.86, 27.32], [7.16, 4.92, 28.02], [2.35, 4.87, 2.13], [3.52, 1.89, 2.76], [0.04, 5.92, 3.01], [1.17, 3.07, 3.5], [1.13, 0.71, 4.49], [1.17, 5.32, 5.12], [3.58, 1.81, 5.26], [3.6, 6.42, 5.84], [3.53, 4.11, 6.84], [-0.05, 1.18, 7.39], [1.22, 5.21, 7.61], [2.41, 2.28, 8.16], [2.34, -0.04, 9.17], [2.35, 4.6, 9.77], [0.01, 1.09, 9.87], [0.07, 5.7, 10.55], [0.05, 3.39, 11.51], [1.16, 0.35, 11.95], [2.41, 4.4, 12.34], [3.76, 1.52, 12.61], [2.64, 6.47, 13.77], [3.77, 1.54, 14.9], [1.26, 4.79, 15.05], [1.0, 0.41, 15.49], [1.3, 2.65, 16.41], [0.07, 5.64, 17.03], [3.56, 1.57, 17.3], [2.42, 4.48, 17.78], [2.48, 6.8, 18.78], [2.43, 2.21, 19.41], [0.02, 5.71, 19.55], [-0.01, 1.1, 20.13], [0.06, 3.41, 21.12], [3.65, 6.32, 21.7], [2.37, 2.31, 21.9], [1.2, 5.21, 22.45], [1.27, 7.52, 23.45], [1.24, 2.9, 24.08], [3.57, 6.44, 24.21], [3.55, 1.8, 24.79], [3.61, 4.06, 25.83], [2.4, 7.06, 26.38], [7.11, 4.87, 2.13], [8.28, 1.89, 2.76], [4.79, 5.92, 3.01], [5.93, 3.07, 3.51], [5.88, 0.71, 4.49], [5.93, 5.31, 5.12], [8.33, 1.81, 5.26], [8.36, 6.42, 5.83], [8.3, 4.11, 6.84], [4.71, 1.18, 7.4], [5.98, 5.21, 7.61], [7.17, 2.29, 8.16], [7.08, -0.02, 9.16], [7.15, 4.58, 9.74], [4.79, 1.07, 9.92], [4.81, 5.71, 10.6], [4.67, 3.42, 11.5], [5.97, 0.38, 12.02], [6.8, 4.45, 12.22], [8.51, 1.51, 12.64], [6.15, 7.18, 13.84], [8.23, 1.47, 14.89], [6.03, 4.82, 14.92], [5.99, 0.41, 15.41], [6.03, 2.68, 16.42], [4.85, 5.62, 17.0], [8.32, 1.59, 17.3], [7.16, 4.49, 17.8], [7.24, 6.81, 18.77], [7.18, 2.22, 19.41], [4.78, 5.71, 19.54], [4.76, 1.1, 20.13], [4.82, 3.41, 21.12], [8.41, 6.33, 21.7], [7.13, 2.31, 21.9], [5.95, 5.21, 22.45], [6.03, 7.52, 23.45], [6.0, 2.91, 24.08], [8.33, 6.44, 24.21], [8.31, 1.8, 24.79], [8.37, 4.06, 25.83], [7.15, 7.06, 26.38], [2.38, 7.05, 3.67], [3.54, 4.16, 4.3], [1.18, 2.95, 6.04], [2.36, 0.04, 6.62], [3.59, 6.35, 8.4], [0.0, 3.45, 8.97], [2.38, 2.24, 10.7], [2.43, 6.81, 11.29], [1.27, 2.49, 13.73], [3.64, 3.9, 15.62], [2.45, 6.74, 16.24], [1.23, 0.46, 18.0], [0.06, 3.36, 18.57], [2.42, 4.57, 20.33], [1.25, 7.47, 20.91], [0.02, 1.15, 22.66], [3.6, 4.07, 23.27], [1.24, 5.25, 24.98], [1.2, 0.7, 25.59], [7.14, 7.05, 3.66], [8.29, 4.16, 4.3], [5.94, 2.95, 6.04], [7.11, 0.05, 6.62], [8.35, 6.35, 8.39], [4.75, 3.45, 8.96], [7.14, 2.24, 10.71], [7.15, 6.82, 11.33], [5.98, 2.54, 13.73], [8.39, 3.85, 15.71], [7.24, 6.75, 16.2], [5.98, 0.47, 17.99], [4.81, 3.37, 18.57], [7.18, 4.58, 20.33], [6.0, 7.47, 20.91], [4.78, 1.16, 22.66], [8.36, 4.07, 23.27], [6.0, 5.25, 24.98], [5.96, 0.7, 25.59], [-0.78, 5.85, 13.63]], "top_of_the_easiest_route_A": [[0.09, 6.03, 0.62], [2.33, 2.71, 0.8], [2.41, 7.12, 0.99], [1.09, 3.11, 26.73], [-0.12, 5.99, 26.88], [1.19, 0.91, 28.02], [4.85, 6.03, 0.62], [7.09, 2.71, 0.8], [7.17, 7.12, 0.99], [5.85, 3.11, 26.73], [4.64, 5.99, 26.88], [5.94, 0.91, 28.02], [-0.02, 3.61, 1.32], [1.09, 0.76, 1.96], [3.6, 1.86, 27.32], [2.4, 4.92, 28.02], [4.74, 3.61, 1.32], [5.85, 0.76, 1.96], [8.36, 1.86, 27.32], [7.16, 4.92, 28.02], [2.35, 4.87, 2.13], [3.52, 1.9, 2.76], [0.04, 5.93, 3.01], [1.18, 3.07, 3.5], [1.13, 0.72, 4.49], [1.18, 5.32, 5.11], [3.58, 1.82, 5.26], [3.6, 6.43, 5.83], [3.54, 4.12, 6.82], [-0.04, 1.19, 7.41], [1.25, 5.23, 7.6], [2.43, 2.3, 8.17], [2.35, 0.0, 9.16], [2.37, 4.61, 9.76], [0.01, 1.1, 9.94], [0.06, 5.71, 10.49], [0.08, 3.4, 11.38], [1.24, 0.29, 11.92], [2.07, 4.36, 12.34], [4.02, 1.44, 12.58], [3.21, 7.86, 13.78], [4.84, 1.7, 15.72], [1.32, 4.75, 14.94], [1.23, 0.46, 15.57], [1.28, 2.72, 16.52], [0.21, 5.5, 17.12], [3.43, 1.48, 17.5], [2.52, 4.46, 17.79], [2.46, 6.78, 18.79], [2.38, 2.22, 19.51], [0.03, 5.71, 19.57], [-0.04, 1.09, 20.17], [0.08, 3.4, 21.16], [3.65, 6.32, 21.72], [2.38, 2.28, 21.95], [1.2, 5.21, 22.47], [1.27, 7.51, 23.46], [1.24, 2.9, 24.09], [3.57, 6.43, 24.22], [3.55, 1.79, 24.78], [3.62, 4.06, 25.83], [2.39, 7.06, 26.39], [7.11, 4.87, 2.13], [8.28, 1.89, 2.76], [4.79, 5.93, 3.01], [5.93, 3.07, 3.5], [5.9, 0.72, 4.49], [5.94, 5.32, 5.1], [8.34, 1.81, 5.26], [8.36, 6.43, 5.82], [8.3, 4.12, 6.82], [4.72, 1.21, 7.41], [5.96, 5.24, 7.57], [7.19, 2.28, 8.17], [7.14, -0.02, 9.2], [7.18, 4.53, 9.59], [4.86, 1.11, 9.93], [4.86, 5.73, 10.58], [4.67, 3.44, 11.43], [6.13, 0.41, 12.26], [6.89, 4.46, 11.94], [8.38, 2.68, 13.24], [6.36, 7.37, 13.77], [7.35, 1.46, 15.24], [6.91, 5.14, 14.16], [6.0, -0.55, 15.14], [5.91, 3.93, 16.1], [4.64, 5.6, 17.07], [8.41, 1.6, 17.31], [7.37, 4.42, 17.86], [7.21, 6.73, 18.76], [7.16, 2.16, 19.35], [4.78, 5.67, 19.56], [4.77, 1.05, 20.08], [4.81, 3.38, 21.1], [8.4, 6.3, 21.72], [7.13, 2.3, 21.9], [5.95, 5.2, 22.45], [6.03, 7.5, 23.46], [6.0, 2.89, 24.07], [8.33, 6.43, 24.22], [8.3, 1.8, 24.8], [8.37, 4.06, 25.84], [7.15, 7.06, 26.38], [2.39, 7.05, 3.66], [3.54, 4.16, 4.29], [1.18, 2.96, 6.04], [2.36, 0.06, 6.62], [3.61, 6.36, 8.39], [0.03, 3.45, 8.91], [2.42, 2.25, 10.74], [2.45, 6.79, 11.38], [-0.23, 5.53, 13.05], [2.47, 2.38, 14.29], [2.5, 6.78, 16.18], [1.2, 0.43, 18.06], [0.11, 3.34, 18.63], [2.42, 4.57, 20.36], [1.24, 7.47, 20.92], [0.02, 1.15, 22.69], [3.6, 4.06, 23.27], [1.24, 5.25, 24.99], [1.2, 0.7, 25.59], [7.14, 7.06, 3.66], [8.3, 4.16, 4.29], [5.95, 2.96, 6.04], [7.12, 0.06, 6.63], [8.36, 6.38, 8.36], [4.76, 3.48, 8.94], [7.21, 2.22, 10.77], [7.24, 6.84, 11.26], [5.82, 2.89, 13.7], [8.48, 3.83, 15.63], [7.22, 6.75, 16.18], [5.98, 0.41, 17.86], [4.86, 3.32, 18.54], [7.18, 4.54, 20.32], [6.01, 7.45, 20.92], [4.78, 1.14, 22.65], [8.35, 4.06, 23.28], [6.0, 5.24, 24.98], [5.95, 0.7, 25.59], [3.96, 5.09, 14.16]]}, "notes_on_the_results": {"doubts": ["For In in place of Ti, with one Ti vacancy, at the boundary: its highest hop along [1-10] moves 5 atoms at once, by 7.4 Å in all, in a cell only 8.3 Å wide, so its barrier may depend on that width.", "For In in place of Ti, with one Ti vacancy, in the perfect crystal: its route in any direction passes a form with an atom on another element's site, and such routes weren't sought systematically."]}, "run_times": ["search for forms and paths on the learned potential PET-MAD (143 atoms): 7,076 s on 16 vCPUs (AMD EPYC).", "r²SCAN relaxations of forms, paths and saddles in the DFT code, 25 runs (143 atoms): 18 to 299 s each on one H100.", "force constants on the learned potential PET-MAD, from which DFT's optimiser starts, 21 runs (143 atoms): 49 to 545 s each on 8 vCPUs (AMD EPYC, AMD EPYC 9755, Intel Xeon).", "search for forms and paths on the learned potential PET-MAD, 29 runs (95 to 143 atoms): 3 to 4,004 s each on 8 vCPUs (AMD EPYC, Intel Xeon).", "r²SCAN single point, with a search for lower electronic states, in the DFT code, 15 runs (143 to 384 atoms): 30 to 75 s each on one H100.", "PBEsol stresses of the perfect crystal, for its lattice, in the DFT code (6 atoms): 76 s on 16 vCPUs (AMD EPYC).", "PBEsol single point, with a search for lower electronic states, in the DFT code, 4 runs (143 to 144 atoms): 20 to 23 s each on one H100.", "RPBE stresses of the perfect crystal, for its lattice, in the DFT code (6 atoms): 59 s on 16 vCPUs (AMD EPYC).", "RPBE single point, with a search for lower electronic states, in the DFT code, 4 runs (143 to 144 atoms): 17 to 23 s each on one H100.", "r²SCAN single point, with a search for lower electronic states, in the DFT code (144 atoms): 26 s on one H200.", "r²SCAN relaxations of forms, paths and saddles in the DFT code, 12 runs (95 atoms): 74 to 2,366 s each on 8 vCPUs (AMD EPYC 9755).", "r²SCAN single point, with a search for lower electronic states, in the DFT code, 8 runs (95 to 96 atoms): 278 to 521 s each on 8 vCPUs (AMD EPYC, AMD EPYC 9755).", "PBEsol single point, with a search for lower electronic states, in the DFT code, 4 runs (95 to 96 atoms): 115 to 221 s each on 8 vCPUs (AMD EPYC, AMD EPYC 9755).", "RPBE single point, with a search for lower electronic states, in the DFT code, 4 runs (95 to 96 atoms): 99 to 212 s each on 8 vCPUs (AMD EPYC, AMD EPYC 9755).", "r²SCAN relaxation (95 atoms): 91 s on 8 vCPUs (AMD EPYC 9755).", "r²SCAN relaxation (383 atoms): 14 s on one H100."]}